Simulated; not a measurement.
{"film": "amorphous InGaZnO₄", "defect": "one H in an oxygen vacancy", "method": "Plane-wave PAW DFT in VASP 6.6.1, with the potentials In_d, Ga_d_GW, Zn, O and H, at 450 eV, in a periodic amorphous cell of about 72 metal atoms, made self-consistent at the one k-point (¼, ¼, ¼). Each run begins with a rough one in PBEsol, which in a charged cell gives a BRMIX warning, as it starts from neutral atoms. Every run is a single point at a structure that r²SCAN relaxed in our DFT code, in a cell that a learned potential had quenched. A defect's structure is a minimum from a search about one site. It needn't be the lowest there, nor its charge the stable one. The cell has one defect for about 100 O, and a uniform background cancels any charge. Its O are matched to the perfect film's by the least movement, which also names any vacant site, and a distance from the defect is from the nearest of that site and its H. r²SCAN and LAK are meta-GGAs, and HSE06 is a screened hybrid. A shift is a core electron's binding energy, as XPS sees it, less its element's mean in the perfect cell. An initial-state shift has no hole, and is that of the depth of r²SCAN's 1s level, for the metals too. A shift with the hole comes from the cost in total energy of taking an electron from one atom's O 1s, In 3d, Ga 2p or Zn 2p shell and out of the cell, while the valence electrons relax, without spin, and the atoms and the other core electrons are held. That cost less the 1s level's depth is set against its mean over eight O, or two atoms of that metal, drawn at random from the perfect cell, and the difference is added to the initial-state shift. A defect's cell is aligned with the perfect one on the levels of the half of the atoms that lie furthest from the defect. The atoms described are any hydroxyl's O, the nearest metal to any H on metal and, where electrons are trapped, the nearby metal or pair of metals whose spheres gain most s electrons in r²SCAN. Beside an H, those must also match the metals that hold the electrons in our DFT code. If that leaves no O or no metal, the most changed one is added, which is that within 4 Å whose 1s level the defect moves most, up or down. In, Ga and Zn count as bonded to O within 2.65, 2.35 and 2.5 Å, and to H within 2.45, 2.2 and 2.25, and H to O within 1.3.", "film's_making": "The film is modelled by 8 cubic, periodic and stoichiometric cells of 168 atoms, with no surface and no hydrogen of their own. A learned potential cooled each from a melt, at 10 K/ps from 1,900 to 700 K, at no pressure. r²SCAN relaxed the cells to zero pressure, though a cube keeps a shear stress of about 1 GPa, and aged them: it put a vacancy (neutral, and +2) or a proton at each O, or a hydride beside each metal atom, relaxed, undid that and relaxed again, and kept any form that was over 0.04 eV lower with no O–O or metal–metal bond. A wider search can still find lower ones. A sputtered or ALD film isn't made so, and its structure may differ.", "known_errors": "An initial-state shift can have the wrong sign beside a defect: in our first 450 or so defects, r²SCAN's hole added 0.4 to 1.0 eV at a hydroxyl, and took 0.3 to 1.0 eV from a metal with trapped electrons, 0.2 ± 0.1 from a hydride's metal and 0.1 ± 0.2 from an O beside a vacancy. Beside a charged defect that was alone, with no free carriers, the shifts would be roughly 0.2 eV higher for each positive charge and lower for each negative one, which can be 100% of them, and that isn't added. The few drawn atoms leave the zero of the shifts with a hole unsure by about 0.04 eV, or 8% of a shift of 0.5 eV. In five defects' cells, a cutoff of 600 eV or four k-points moved r²SCAN's shifts by at most 0.01 eV, or 2% of their mean size. Between gases, such shifts were within about 5% of those of PySCF with all electrons, though each metal had only two or three gases. No larger cell was tried, and no second code has repeated a film.", "lab_check": "Against hydroxyls' measured O 1s shifts in eight crystalline hydroxides and oxyhydroxides, r²SCAN's were 14% (0.16 eV) off on average, mostly too small, which passes our bar of 25%. LAK's and HSE06's were 12% off. In amorphous InGaZnO₄, ZnGa₂O₄ and ZnAl₂O₄, seven separations of O 1s from a metal's line, less the same in that metal's own oxide, were 92% (0.23 eV) off in r²SCAN, which misses that bar, though the sources themselves scatter by 0.1 to 0.3 eV. The shifts of metal–metal bonds in GaSe and InSe had the right sign and were 33% too small, but are too few for a test. No shift at a vacancy or a hydride was checked.", "series": "XPS shifts: single H atoms in oxygen vacancies in amorphous InGaZnO₄", "cell": {"name": "cell 7, site 153", "atoms_with_no_defect": "In24 Ga24 Zn24 O96", "side_Å": 12.85, "film's_density_g/cm³": 5.84}, "charge": "+1", "hydrogen_is": "H on metal", "metals_about_the_vacant_site_in_the_perfect_film": "InGaZn", "atoms_within_4_Å_of_the_defect_or_described_below,_by_their_numbers_in_this_cell,_xyz_in_Å": "the vacant site: 0.30 -0.03 0.05; H 167: 0.00 0.00 0.00; Ga 34: -0.46 1.53 0.18; Zn 62: -0.26 -1.22 -1.56; In 3: 0.19 -1.88 1.48; O 148: 1.54 -1.73 -1.30; O 112: -0.83 -2.52 -0.18; O 100: 1.33 1.08 2.28; O 91: 0.96 2.60 -0.36; Zn 71: 2.33 1.76 0.81; O 81: -1.79 1.94 -1.02; O 74: -1.78 -1.19 1.97; O 160: -1.45 1.96 1.66; Zn 70: 2.73 -0.32 -1.66; O 138: -1.38 -0.47 -2.87; O 97: 2.12 -1.88 2.16; Ga 30: -2.60 -2.13 0.33; O 130: 3.58 0.76 -0.26; O 128: 1.51 0.79 -3.03; O 86: -3.41 -0.70 -0.58; Ga 35: -3.01 0.72 -2.09; Zn 65: 1.63 2.62 -2.25; Zn 50: 2.58 -0.15 3.20; In 22: -2.61 0.65 2.86", "atoms": [{"line": "O 1s of atom 148", "is": "the most changed O within 4 Å", "neighbours_(and_how_many_O_each_metal_has)": "Zn at 1.88 Å (4 O), Zn at 1.88 Å (3 O), In at 2.05 Å (5 O)", "from_the_defect_Å": 2.49, "in_the_perfect_film": "Zn at 1.88 Å (4 O), Zn at 1.90 Å (4 O), In at 2.00 Å (5 O)", "moved_from_there_Å": 0.57, "initial-state_shift_in_r²SCAN_eV": -0.11, "of_which_the_change_from_the_perfect_film_eV": 0.63, "shift_with_the_hole_eV": {"r²SCAN": -0.21, "LAK": -0.22, "HSE06": -0.23}}, {"line": "Ga 2p of atom 34", "is": "the nearest metal to an H on metal", "neighbours": "O at 1.83, 1.84 and 1.86 Å; H at 1.60 Å; nearest metal Zn at 2.87 Å", "from_the_defect_Å": 1.6, "in_the_perfect_film": "O at 1.81, 1.82, 1.84 and 1.86 Å; nearest metal Zn at 2.74 Å", "moved_from_there_Å": 0.12, "initial-state_shift_in_r²SCAN_eV": 0.27, "of_which_the_change_from_the_perfect_film_eV": 0.47, "shift_with_the_hole_eV": {"r²SCAN": 0.08, "LAK": 0.09, "HSE06": 0.06}}], "other_atoms_within_4_Å": {"columns": "the atom (and its neighbours), its distance from the defect in Å, its initial-state shift in r²SCAN, and the change in that from the perfect film, in eV", "rows": ["Zn 62 (3 O and 1 H, was 4 O) 2.00 0.84 0.82", "In 3 (4 O and 1 H, was 5 O) 2.34 0.77 0.70", "O 112 (InGaZn, was InGaZn2) 2.66 0.16 0.33", "O 100 (GaZn2) 2.69 0.11 0.10", "O 91 (GaZn3) 2.74 0.39 0.22", "Zn 71 (4 O) 2.81 0.09 0.12", "O 81 (In2Ga2) 2.83 0.01 0.11", "O 74 (In2Ga2) 2.91 0.42 0.09", "O 160 (In2GaZn) 2.95 0.00 -0.25", "Zn 70 (4 O) 2.98 -0.31 0.17", "O 138 (InGaZn2) 3.22 0.54 -0.04", "O 97 (InGaZn2) 3.34 0.75 0.39", "Ga 30 (5 O) 3.38 -0.03 0.06", "O 130 (InGaZn2) 3.39 0.38 0.12", "O 128 (InGaZn2) 3.41 -0.07 0.15", "O 86 (InGa2Zn) 3.53 -0.11 0.15", "Ga 35 (6 O) 3.73 -0.09 -0.01", "Zn 65 (4 O) 3.75 0.30 0.08", "Zn 50 (4 O) 3.89 -0.17 0.04", "In 22 (6 O) 3.92 0.32 -0.11"]}, "initial-state_shifts_in_r²SCAN_of_the_cell's_95_O": {"mean_change_from_the_perfect_film_of_the_12_within_4_Å_eV": 0.17, "greatest_eV": {"here": 0.75, "at_the_same_sites_in_the_perfect_film": 0.81}, "number_over_+0.8_eV": {"here": 0, "at_the_same_sites_in_the_perfect_film": 1}}, "rough_addition_to_the_shifts_beside_the_defect_if_it_were_alone,_with_no_background_or_free_carriers,_as_a_point_charge_in_the_film's_calculated_static_permittivity_eV": 0.2, "mean_seconds_for_one_hole_on_16_vCPUs,_with_the_last_two_starting_from_r²SCAN's_orbitals": {"the start in PBEsol": 292, "r²SCAN": 560, "LAK": 566, "HSE06": 2836}, "run_times": ["r²SCAN ground state, with core levels and field gradients, in VASP, 2 runs (168 atoms): 541 to 753 s each on 16 vCPUs (AMD EPYC, Intel Xeon).", "single points with a core hole in r²SCAN, then LAK, then HSE06, in VASP, 2 runs (168 atoms): 3,989 to 4,525 s each on 16 vCPUs (AMD EPYC).", "LAK ground state, with core levels and field gradients, in VASP (168 atoms): 584 s on 16 vCPUs (Intel Xeon).", "HSE06 ground state, with core levels and field gradients, in VASP (168 atoms): 2,741 s on 16 vCPUs (AMD EPYC)."]}